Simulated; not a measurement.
{"formula": "C6H8KN5O2", "space_group": "C2/c", "property": "surface energy and band edges", "of": {"face": "(1 0 0)", "termination": "H, with H at 0.55 Å and H at 0.64 Å beneath it as cut"}, "method": {"name": "r²SCAN+rVV10 on a slab, with HSE06 for the band edges that are marked so", "program": "dft", "known_error": "In our tests on ten faces, ionisation energies were on average 0.4 eV off in HSE06 and 0.8 in r²SCAN, and up to 1.1 and 1.7 too low (MgO), and seven faces' affinities 0.3 and 0.4 eV off on average, and up to 0.9 and 1.2; the surface energy is untested."}, "notes": ["The band edges are the crystal's own, and leave out the face's states in the gap.", "Layers, chains or molecules can stay where the learned potential left them, with forces under the limit, so the outer atoms' moves are unsure.", "The cut breaks only hydrogen bonds, 4.6 H···N (1.81 Å) per nm², for the two new faces together.", "The slab is bare and stoichiometric. A learned potential (PET-OMat) chose its cut and starting positions, from which r²SCAN+rVV10 relaxed it, with its middle held. A reconstruction may have been missed.", "The remaining notes are on the crystal's structure and ground state.", "The gap in r²SCAN+rVV10 is typically 20 to 30% too narrow, by our tests."], "values": {"surface_energy_J_per_m2": 0.21, "ionisation_energy_eV": 5.97, "electron_affinity_eV": 1.99, "ionisation_energy_hse06_eV": 6.33, "electron_affinity_hse06_eV": 1.58, "gap_at_face_eV": 3.78, "filled_surface_states_above_valence_top_eV": 0.2, "tensile_surface_stress_averaged_over_directions_N_per_m": 0.1, "outer_atoms_move_out_from_slab_middle_A": {"H": 0.07}}, "structure": {"cell": {"a": 12.009, "b": 12.257, "c": 7.041, "beta": 116.21}, "sites": [["K", "4a", 0, 0, 0], ["C", "4e", 0, 0.413, 0.25], ["C", "4e", 0, 0.5316, 0.25], ["C", "8f", 0.101, 0.2415, 0.2762], ["C", "8f", 0.1059, 0.3544, 0.2785], ["O", "8f", 0.1576, 0.0925, 0.8668], ["N", "4e", 0, 0.1845, 0.25], ["N", "8f", 0.0605, 0.3041, 0.7835], ["N", "8f", 0.1015, 0.4062, 0.8061], ["H", "8f", 0.1361, 0.1705, 0.8458], ["H", "8f", 0.1819, 0.1943, 0.2952], ["H", "8f", 0.1898, 0.3958, 0.2974], ["H", "8f", 0.2411, 0.0889, 0.9857]], "relaxed_in": "r²SCAN+rVV10", "starting_structure": "a measured one from the Crystallography Open Database", "slab": {"atoms": 176, "thickness_A": 21.5, "surface_cell": {"a": 7.04, "b": 12.26, "gamma": 90.0}}}, "ground_state": {"method": "r²SCAN+rVV10", "program": "dft", "energy_above_hull_meV_per_atom": 199, "magnetic_order": "none"}, "notes_on_the_results": {"notes": ["The remaining notes are on the crystal's structure and ground state.", "Its volume ends 6% smaller than in the measured structure from which it began. The calculation leaves out thermal and zero-point expansion."]}, "run_times": {"this_property": ["The learned potential PET-OMat, first guess at the structure, which DFT may not use (44 atoms): 15 s on 4 vCPUs (AMD EPYC).", "The learned potential PET-OMat, screening and relaxations of candidate slabs, 6 runs: from 7 s (at most 128 atoms) to 12 min (at most 200 atoms, 8 faces) on 16 vCPUs, summing to 34 min.", "r²SCAN+rVV10 single point, 21 runs: from 8 s (44 atoms, 36 k-points) to 8.4 min (264 atoms, 25 k-points, cell with vacuum) on 16 vCPUs (Intel Xeon), summing to 42 min.", "r²SCAN+rVV10 relaxation in a fixed cell, 4 runs (cell with vacuum): from 67 s (132 atoms, 6 k-points, 11 steps) to 5.2 min (264 atoms, 4 k-points, 12 steps) on 16 vCPUs (Intel Xeon), summing to 11 min.", "r²SCAN+rVV10 single point with band energies, 3 runs: from 5 s (44 atoms, 18 k-points, bands at 1 k-point) to 3.8 min (264 atoms, 4 k-points, bands at 12 k-points, cell with vacuum) on 16 vCPUs (Intel Xeon), summing to 5.2 min.", "r²SCAN+rVV10 single point with band energies (44 atoms, 12 k-points, bands at 1 k-point): 9 s on 4 vCPUs (Intel Xeon).", "HSE06 single point with band energies (44 atoms, 12 k-points, bands at 3 k-points): 18 s on 16 vCPUs (Intel Xeon).", "HSE06 single point, 2 runs (2 k-points, cell with vacuum): 46 s (132 atoms) and 2.3 min (176 atoms) on 16 vCPUs (Intel Xeon).", "Together these used 25 vCPU-hours.", "These runs were for 6 cuts of its faces together."]}}